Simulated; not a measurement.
{"formula": "MnIn2TiO6", "space_group": "R3", "property": "magnetic ordering temperature, exchange couplings and magnons", "method": {"name": "r²SCAN+U (U = 1.7 eV on Mn and 1.4 eV on Ti) fit to collinear orders' energies, with a classical Monte Carlo", "program": "The DFT code and UppASD 6.0.2", "known_error": "On oxides and fluorides with a U it was mostly too low, and came within a quarter of the measured ordering temperature for 7 of 9 in our first test but only 1 of 11 in a second, where it gave 0.1 to 2 times the measured one, and it was far too high for a ferromagnetic iodide."}, "notes": ["These values belong to the calculated collinear order, which may well not be the real one, and another order would have others.", "The couplings are from the energies of collinear orders, with the relaxed crystal held. 14 runs were made, in cells of up to 40 atoms. The k-meshes have 24 to 49 points.", "The model leaves out anisotropy, which can hold a collinear order against a small gain.", "The Curie–Weiss temperature is much rougher than an ordering temperature, and can have the wrong sign where couplings compete.", "A coupling's neighbours are the number of such pairs that an atom of its first site has, on average.", "With the same couplings, quantum spins S would have mean-field and Curie–Weiss temperatures (S + 1)/S times as large as these classical ones.", "With a U the couplings and magnons may still be too strong. Classical spins order too low, which can hide that in the temperature.", "The remaining notes are on the crystal's structure and ground state.", "In our tests on oxides of divalent Mn or Ni, the gap in r²SCAN with a U was mostly too narrow, by up to 1.8 eV.", "r²SCAN+U can choose the wrong magnetic order, or give one to a crystal that really has none."], "caution": "Some of these results are doubtful; see the notes after them.", "values": {"curie_temperature_K": null, "mean_field_temperature_K": null, "curie_weiss_temperature_K": 2.4, "model_keeps_the_order": false, "magnon_bandwidth_meV": null, "mean_spins_with_what_they_induce_μB": {"Mn": 5.0}, "chief_couplings": [{"pair": "Mn–Mn", "distance_Å": 5.36, "neighbours": 6, "J_meV": 0.16}, {"pair": "Mn–Mn", "distance_Å": 5.68, "neighbours": 6, "J_meV": -0.03}, {"pair": "Mn–Mn", "distance_Å": 7.81, "neighbours": 6, "J_meV": -0.02}, {"pair": "Mn–Mn", "distance_Å": 9.28, "neighbours": 6, "J_meV": -0.01}]}, "structure": {"cell": {"a": 5.357, "c": 14.28}, "sites": [["Mn", "3a", 0, 0, 0], ["In", "3a", 0, 0, 0.2196], ["In", "3a", 0, 0, 0.7201], ["Ti", "3a", 0, 0, 0.5086], ["O", "9b", 0.0075, 0.7182, 0.6071], ["O", "9b", 0.0333, 0.3328, 0.1141]], "relaxed_in": "r²SCAN+U (U = 1.7 eV on Mn and 1.4 eV on Ti)", "starting_structure": "a calculated one from the Alexandria database"}, "ground_state": {"method": "r²SCAN+U", "program": "dft", "energy_above_hull_meV_per_atom": 54, "magnetic_order": "ferromagnetic", "kind_of_order_is_decided_in_this_method": false}, "notes_on_the_results": {"notes": ["They are fitted to E = −Σ J e·e over pairs of unit vectors, so a positive J favours parallel spins. There are 4 couplings, out to 9.3 Å, which take in those of longer bonds. The fit misses the energies by 0.01 meV per spin, where those energies span 0.76 meV per spin. One of the orders lies 0.26 meV per spin below the calculated order.", "All of one atom's couplings add up to: Mn +0.63 meV.", "Cooled in UppASD, the model ends in another collinear order, 0.27 meV per spin below this order. That gain is 46.0% of the cooled state's energy. In that state the Mn–Mn pairs at 5.68 Å that are parallel in this order have a mean cosine of −1.00, and the Mn–Mn pairs at 7.81 Å that are parallel in this order have a mean cosine of −1.00.", "In a classical Monte Carlo (UppASD) the cooled state orders at 3.3 K, against 4.5 K in mean field. Since that state isn't the collinear order that was calculated, neither of its temperatures is given as a value.", "The remaining notes are on the crystal's structure and ground state.", "The magnetic order is undecided, since the lowest states are too close to rank with confidence.", "The gap depends on the order: in r²SCAN+U and on the same k-points, another state, with opposed spins and no net moment, has a gap that is 0.29 eV wider."]}, "run_times": {"this_property": ["r²SCAN+U single point, 12 runs (spin-polarised): from 11 s (20 atoms, 48 k-points) to 32 s (40 atoms, 3×3×3 k-mesh) on 16 vCPUs (AMD EPYC), summing to 4.2 min.", "r²SCAN+U single point, 2 runs (20 atoms, 49 k-points, spin-polarised): 17 to 21 s each on 4 vCPUs (AMD EPYC).", "UppASD, classical Heisenberg Monte Carlo temperature scan with the model's ground state (1 spin and 12 couplings per cell, supercells of some thousands of spins): 23 s on 16 vCPUs (Intel Xeon).", "Together these used 76 vCPU-minutes."]}}